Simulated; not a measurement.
{"formula": "Y2(CO3)2(C2O4)·2H2O", "space_group": "Cmcm", "property": "effective masses", "method": {"name": "r²SCAN+rVV10 without spin–orbit coupling or phonons, as the bare bands' conductivity masses, averaged over each edge's carriers at 300 K", "program": "The DFT code and BoltzTraP2 26.3.1"}, "notes": ["A carrier's mass is the harmonic mean over directions.", "The distance to the next band is the least at one k-point, among the states within 0.1 eV of the edge.", "Values are capped at 50 mₑ. A heavier mass is only rough, and the interpolation's noise can make it far too light.", "The remaining notes are on the crystal's structure and ground state.", "The gap in r²SCAN+rVV10 is typically 20 to 30% too narrow, by our tests."], "caution": "Some of these results are doubtful; see the notes after them.", "values": {"electron_mass_mₑ": 9.9, "electron_masses_by_direction_mₑ": {"along c": 5.1, "along a": 12, "along b": 45}, "electron_density_of_states_mass_mₑ": 8.9, "effective_density_of_conduction_states_at_300_K_per_cm3": 6.6e+20, "conduction_bottom_at": "Γ", "distance_to_the_next_conduction_band_eV": 0.0, "hole_mass_mₑ": 5.0, "hole_masses_by_direction_mₑ": {"along b": 3.4, "along c": 3.4, "along a": "over 50"}, "hole_density_of_states_mass_mₑ": 6.1, "effective_density_of_valence_states_at_300_K_per_cm3": 3.7e+20, "valence_top_at": "Γ", "distance_to_the_next_valence_band_eV": 0.0}, "structure": {"cell": {"a": 14.932, "b": 7.771, "c": 9.49}, "sites": [["Y", "8e", 0.2076, 0, 0], ["H", "16h", 0.1001, 0.3954, 0.0042], ["C", "8f", 0, 0.099, 0.0069], ["C", "8g", 0.2241, 0.807, 0.25], ["O", "8e", 0.3638, 0, 0], ["O", "8g", 0.1784, 0.9485, 0.25], ["O", "16h", 0.075, 0.171, 0.0118], ["O", "16h", 0.2468, 0.2548, 0.6309]], "relaxed_in": "r²SCAN+rVV10", "starting_structure": "a measured one from the Crystallography Open Database"}, "ground_state": {"method": "r²SCAN+rVV10", "program": "dft", "energy_above_hull_meV_per_atom": 4, "magnetic_order": "none"}, "notes_on_the_results": {"notes": ["Holes, whose edge lies at Γ: 3.35 mₑ along b, 3.41 along c and 90 along a, with a harmonic mean of 4.98. Their density-of-states mass, with all bands and valleys, is 6.05 mₑ. At the edge's own wavevector, the next band lies 0.13 eV lower. Among the states within 0.1 eV of the edge, that vertical distance falls to zero.", "The remaining notes are on the crystal's structure and ground state.", "The crystal's relaxation began in space group C222_1 with 44 atoms in the primitive cell, and ended within 0.03 Å of the higher symmetry of space group Cmcm."], "on_the_method": {"known_error": "We have no test on bands as narrow as its electrons' and holes', whose masses depend strongly on the functional, and whose real carriers often hop as small polarons."}}, "run_times": {"this_property": ["r²SCAN+rVV10 single point with band energies, 6 runs (44 atoms, 3×3×3 k-mesh): from 9 s (bands at 2 k-points) to 1.9 min (bands at 320 k-points) on 16 vCPUs (AMD EPYC), summing to 6.1 min.", "BoltzTraP2, band interpolation and Boltzmann transport (44 atoms, 9 bands, 279 irreducible k-points): 6 s on 4 vCPUs (AMD EPYC).", "Together these used 97 vCPU-minutes."]}}